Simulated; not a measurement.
{"step": "Co(CH2CHCH2)* + H* → Co* + CH3CHCH2*", "face": "CoSi₂(110)", "about": "Part of a network of reactions for the thermal atomic layer deposition of CoSi2 on itself. The slab was cut from the crystal at rev-vdW-DF2's lattice (a = 5.349 Å), and is 7.6 Å thick, with its lowest 60% of atoms held and Co and Si outermost. In rev-vdW-DF2 its surface energy is 16% above that of the lowest face that was tried, (111), at chemical potentials midway between those of the film's equilibria with its two neighbouring solids. In rev-vdW-DF2's tests of this slab with Cl, CO and an adatom, a finer k-mesh than the energies' moved an energy of adsorption by up to 0.03 eV (1.8%), a wider cell (where the site was the same) by 0.02 eV (1.3%), and more held layers by 0.03 eV (1.8%), where the percentages are of those energies' mean size.", "method": "Plane-wave PAW DFT in our DFT code. rev-vdW-DF2 made the structures and vibrations, from starts that learned potentials proposed, and r²SCAN+rVV10, optB88-vdW and RPBE are single points on those structures. optB88-vdW is close kin to rev-vdW-DF2, so their agreement shows little, and RPBE has no dispersion, so it binds large fragments too weakly. A star marks what is adsorbed. Each fragment is alone in its cell on a clean face, where a film that grows is crowded and rough. Energies are electronic, with no zero-point energy unless they say so. The slab is Co30Si60, with its lowest 54 atoms held, in a cell of 1.21 nm² by 25 Å, with a dipole correction. Its k-mesh is 2×2 shifted for structures and 3×3 shifted for energies, which are extrapolated from a Gaussian smearing of 0.2 eV. Each energy had a search for lower electronic states. rev-vdW-DF2's also tested for a magnet, and the other methods have spin only where it found one. Wavenumbers are with the slab held still, so by the reduced mass the stretch of a bond to one of its atoms is too low, by up to about half where that atom is much the lighter. Reactants and products are each at their lowest found, and apart, from runs that aren't among those timed here. Atoms count as bonded within 1.22 times the sum of their covalent radii plus 0.1 Å, and hollows of different stacking aren't told apart.", "search": "The learned potential PET-MAD began 32 scans, and refined the lowest. Another learned potential climbed from 32 copies of the lowest tops. DFT tried 1 of the lowest paths, and a lower one may exist. Moves between sites and conformers are taken to be faster than the step. One calculator jumped between all these structures, which is the likely cause of any warning on its trajectory's energy.", "known_errors": ["Against 15 barriers of small molecules on Ru, Rh, Ir and NiAl, derived from measurements (three are those of functionals that match molecular beams, one of them RPBE), the mean absolute error was 0.41 eV (46% of the mean size) in rev-vdW-DF2, 0.50 (55%) in r²SCAN+rVV10, 0.35 (39%) in optB88-vdW and 0.16 (18%) in RPBE. On average rev-vdW-DF2 put the 7 from the gas 0.56 eV (77%) too low, the 5 splittings on the surface 0.29 eV (31%) too low and the 3 recombinations 0.28 eV (22%) too high. In rev-vdW-DF2, 29 differences between them of over 0.2 eV (0.87 on average) were 58% off, and 86% had the right sign. So rev-vdW-DF2 missed our pass mark (0.2 eV and 25%, with differences under 50% off and 85% right in sign). RPBE met it. Trends between faces are barely tested. No measured case had a halogen, a precursor or a large ligand, or was on Mo or a silicide.", "In all 26 whole reactions that were checked against tabulated enthalpies (of metal halides, carbonyls and RuO₄), all four methods put the way from the gaseous precursor to the film too far uphill, by a mean 1.6 to 1.9 eV a molecule (47% to 57% of the mean size). Their spread doesn't show this error, and how it's shared among the steps is unknown.", "A random 162 steps were searched again on PET-MAD alone, about three times as hard and from another seed. In rev-vdW-DF2 its top was over 0.1 eV lower (about 14% of a typical barrier) in 24, and that much higher in 11. Only 10 of the lower ones were converged saddles that lead to the products, and those were at most 0.5 eV lower.", "As a test of the program alone, VASP made r²SCAN+rVV10 single points on the same structures for 1099 steps of smaller fragments without spin. Its barriers differed from our DFT code's by a mean 0.004 eV (0.6% of their mean size), and by at most 0.03."], "outcome": "The top is a saddle that was converged on DFT's forces, with a negative curvature along its mode. DFT relaxations from its two sides gave the structures before and after it. Those could stop at 0.05 eV/Å, so either may be a shelf and no true minimum. It's the highest point of a path of several stages, not all of which DFT followed.", "top_above_the_reactants_eV": {"rev-vdW-DF2": 0.56, "r²SCAN+rVV10": 0.58, "optB88-vdW": 0.66, "RPBE": 0.53, "range": "0.13 eV, 22% of their mean size (0.10 eV without RPBE)"}, "reaction_energy_eV": {"rev-vdW-DF2": -0.83, "r²SCAN+rVV10": -0.76, "optB88-vdW": -0.96, "RPBE": -1.08, "range": "0.32 eV, 35% of their mean size (0.20 eV without RPBE)", "signs": "agree"}, "rates": {"about": "By transition-state theory, at kT/h over the highest in free energy of the top and the two sides, with no tunnelling, diffusion or count of equivalent paths. Where two fragments meet, a constant is per site, and is to be multiplied by both coverages. The adsorbate's atoms vibrate harmonically on a rigid slab, with imaginary modes and those under 50 cm⁻¹ raised to that, which understates the entropy of what is loosely bound.", "°C": [200, 300, 400], "forward": {"rev-vdW-DF2_zero_point_change_to_the_top_eV": -0.02, "rev-vdW-DF2_prefactor_over_the_top_at_300_°C_per_s": "9.0e+12", "log10_rate_constant_per_s": {"rev-vdW-DF2": [7.2, 8.3, 9.0], "r²SCAN+rVV10": [6.9, 8.0, 8.8], "optB88-vdW": [6.1, 7.4, 8.2], "RPBE": [7.5, 8.5, 9.2], "range": [1.4, 1.1, 1.0], "range_without_RPBE": [1.1, 0.9, 0.8]}}, "backward": {"rev-vdW-DF2_zero_point_change_to_the_top_eV": -0.14, "rev-vdW-DF2_prefactor_over_the_top_at_300_°C_per_s": "7.1e+12", "log10_rate_constant_per_s": {"rev-vdW-DF2": [-0.6, 1.8, 3.5], "r²SCAN+rVV10": [-0.1, 2.2, 3.9], "optB88-vdW": [-3.0, -0.2, 1.8], "RPBE": [-3.0, -0.2, 1.8], "range": [2.9, 2.4, 2.1], "range_without_RPBE": [2.9, 2.4, 2.1]}}}, "in_rev-vdW-DF2": {"apart": {"Co(CH2CHCH2)*": "Co to 4 Co and 6 Si; C to 1 Si", "H*": "H to 1 Co and 1 Si", "Co*": "Co to 4 Co and 6 Si", "CH3CHCH2*": "C to 1 Si (×2)"}, "along_the_path": {"before": {"eV_against_the_top_on_the_structures_mesh": -0.2, "parting_Co1–C2_Å": 2.1, "forming_C7–H10_Å": 2.31, "bonded": "Co to 4 Co and 6 Si; C to 1 Co; H to 1 Co and 1 Si"}, "top": {"eV_against_the_top_on_the_structures_mesh": 0.0, "parting_Co1–C2_Å": 2.06, "forming_C7–H10_Å": 1.54, "bonded": "Co to 4 Co and 6 Si; C to 1 Co (×2); H to 1 Co"}, "after": {"eV_against_the_top_on_the_structures_mesh": -0.65, "parting_Co1–C2_Å": 2.12, "forming_C7–H10_Å": 1.1, "bonded": "Co to 4 Co and 6 Si"}}, "at_the_top": {"bonds_to_the_slab_Å": {"Co1–Si(s)": [2.39, 2.4, 2.42, 2.43, 2.46, 2.5], "Co1–Co(s)": [2.65, 2.67, 2.68, 2.7], "C5–Co(s)": [2.23], "C7–Co(s)": [2.13], "H10–Co(s)": [1.57]}, "own_bonds_Å": {"Co1–C2": 2.06, "C2–C5": 1.46, "C5–C7": 1.43}, "bader_charge_e": -0.31, "bader_charges_e": {"Co1": -0.02, "C2": -0.13, "C5": -0.1, "C7": -0.11}, "work_function_eV": {"clean": 5.09, "with_it": 4.46}, "d_band_centre_of_the_bonded_atoms_when_clean_eV": -1.32, "largest_move_of_a_slab_atom_Å": 0.3, "wavenumbers_cm-1": "759i 109 128 140 167 173 227 298 400 432 488 546 720 874 929 947 967 1015 1086 1180 1202 1355 1428 1436 1691 2988 2991 2999 3064 3076", "structure_Å": "Co1 0.00 0.00 0.11; C2 -0.24 -0.01 2.15; H3 0.71 -0.33 2.59; H4 -0.54 0.98 2.52; C5 -1.29 -1.02 2.19; H6 -0.96 -2.05 2.36; C7 -2.68 -0.77 2.42; H8 -3.24 -1.58 2.90; H9 -2.95 0.24 2.77; H10 -3.69 -0.72 1.26; Co(s) -0.60 1.71 -1.85; Co(s) 0.62 -1.75 -1.86; Si(s) 1.35 0.45 -1.94; Si(s) -1.32 -0.48 -1.87; Co(s) -2.47 -0.93 0.30; Co(s) 2.54 0.85 -0.02; Si(s) -1.95 1.38 -0.05; Si(s) -0.65 -2.37 -0.09; Si(s) 0.74 2.27 -0.01; Si(s) 1.98 -1.38 0.01"}}, "run_times": ["a search for a fragment's poses with the learned potential PET-MAD (99 atoms): 1,395 s on 16 vCPUs (Intel Xeon).", "a search for a step's saddles with the learned potential PET-MAD (100 atoms): 2,978 s on 16 vCPUs (AMD EPYC).", "rev-vdW-DF2 search for a saddle and its ends in our DFT code, with the learned potential PET-MAD choosing the steps (100 atoms): 724 s on 16 vCPUs (AMD EPYC).", "rev-vdW-DF2 relaxation of a slab in our DFT code (90 atoms): 25 s on 16 vCPUs (AMD EPYC).", "rev-vdW-DF2 single point on a slab in our DFT code, with a search for lower electronic states, 3 runs (90 to 100 atoms): 59 to 544 s each on 16 vCPUs (AMD EPYC, Intel Xeon).", "r²SCAN+rVV10 single point on a slab in our DFT code, with a search for lower electronic states, 2 runs (90 to 100 atoms): 132 to 290 s each on 16 vCPUs (AMD EPYC, Intel Xeon).", "optB88-vdW single point on a slab in our DFT code, with a search for lower electronic states, 2 runs (90 to 100 atoms): 48 to 154 s each on 16 vCPUs (AMD EPYC, Intel Xeon).", "RPBE single point on a slab in our DFT code, with a search for lower electronic states, 2 runs (90 to 100 atoms): 38 to 52 s each on 16 vCPUs (AMD EPYC, Intel Xeon).", "searches for saddles and their ends with a learned potential, and not DFT (100 atoms): 26 s on one shared H100.", "rev-vdW-DF2 force constants of an adsorbate by finite differences in our DFT code, 2 runs (100 atoms): 786 to 1,322 s each on 16 vCPUs (Intel Xeon)."]}